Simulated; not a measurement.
{"formula": "Sc2ZrIn3", "space_group": "P4/mmm", "property": "magnetic moments under pressure", "method": {"name": "r²SCAN, from cells of slightly less and more volume with the shape and atoms relaxed, at 0 K", "program": "dft", "known_error": "In our tests of r²SCAN on three strongly magnetic metals, the net moment's fall with pressure was within 12% of the measured one in two of them, but three times too small in YFe₂, and in 29 crystals whose d ln m/d ln V was 1 or more, another meta-GGA found no magnetic order in half, and typically differed by a factor of two in the rest."}, "notes": ["The remaining notes are on the crystal's structure and ground state.", "r²SCAN can give a metal moments that are too large, or that the real one lacks, and can choose the wrong order."], "caution": "The crystal's structure or ground state is in some doubt; see the notes after the results.", "structure": {"cell": {"a": 3.164, "c": 13.251}, "sites": [["Sc", "2g", 0, 0, 0.332], ["Zr", "1a", 0, 0, 0], ["In", "1d", 0.5, 0.5, 0.5], ["In", "2h", 0.5, 0.5, 0.1669]], "relaxed_in": "r²SCAN", "starting_structure": "a calculated one from the Alexandria database"}, "values": {"log_moment_slope_with_log_volume": 0.74, "hydrostatic_bulk_modulus_GPa": 81.2}, "ground_state": {"method": "r²SCAN", "program": "dft", "energy_above_hull_meV_per_atom": 1, "magnetic_order": "antiferromagnetic", "kind_of_order_is_decided_in_this_method": false}, "notes_on_the_results": {"notes": ["With 2% less and more volume (steps of 0.02 in ln V), and the shape and atoms relaxed, in the same magnetic order, the pressure changes by +1.69 and −1.56 GPa, which is a bulk modulus of 81.2 GPa. Each 1% of volume changes a by 0.34% and c by 0.32%.", "The integral of the spin density's size, which is 0.21 μB per atom, changes by −1.44% when squeezed and by +1.53% when stretched, so d ln m/d ln V is 0.74.", "The remaining notes are on the crystal's structure and ground state.", "The magnetic order is undecided, since the lowest states are too close to rank with confidence."]}, "run_times": {"this_property": ["r²SCAN relaxation in a fixed cell, 7 runs (6 atoms, 676 k-points, spin-polarised): from 11 s (1 step) to 42 s (4 steps) on 16 vCPUs (AMD EPYC), summing to 2.6 min."]}}